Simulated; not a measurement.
{"formula": "Mg3RhCu2", "space_group": "P-3m1", "property": "orbital make-up of the electronic states", "method": {"name": "r²SCAN, with Löwdin's projections of the states", "program": "our DFT code", "known_error": "In our tests on 61 crystals, our DFT code and VASP agreed within 0.05 eV on a centre and 1 point on a share nine times in ten, but another choice of orbitals often changes a share by 10 to 60% of itself, and typically moves a centre by 0.1 eV, or by 0.3 for an early metal's d and 0.7 for a metal's p."}, "notes": ["Our DFT code projects the states on free atoms' orbitals, made orthogonal by Löwdin's method, and our own script averages over energy, so counts and shares are approximate.", "A shell's centre is the mean energy of the middle 80% of its filled states, over all its element's atoms, and its marks are the means around their 10% and 90% points. Its count includes its share of the bonds, so a formally empty shell has one too.", "Energies are from the Fermi level, and states are counted down to −12 eV. A shell may have gaps between its marks, so its centre is a mean and needn't be a level. Weight in a distant band can pull a mark far out, and the centre too.", "Densities of states are of both spins, and are converged to about 5%, except beside narrow peaks and in dips. Those at the Fermi level are averaged over about 0.1 eV, so beside a steep edge they take in its tail."], "caution": "Some of these results are doubtful; see the notes after them.", "values": {"filled_shells": {"Rh 4d": {"electrons_per_atom": 9.0, "centre_eV": -2.1, "lower_mark_eV": -3.7, "upper_mark_eV": -1.1}, "Cu 3d": {"electrons_per_atom": 9.9, "centre_eV": -3.17, "lower_mark_eV": -3.8, "upper_mark_eV": -2.4}}, "states_at_the_fermi_level_per_eV_per_atom": 0.36, "mean_states_per_eV_per_atom_in_ranges_from_the_fermi_level": {"−1.5 to 0 eV": 0.45, "−0.3 to 0 eV": 0.39, "0 to 0.3 eV": 0.37, "0 to 1.5 eV": 0.31}, "shares_at_the_fermi_level_percent": {"Rh 4d": 25, "Cu 3d": 7, "the rest": 68}, "states_at_the_fermi_level_per_eV_per_atom_of_its_element": {"Rh 4d": 0.55, "Cu 3d": 0.072}}, "structure": {"cell": {"a": 4.386, "c": 5.397}, "sites": [["Mg", "1a", 0, 0, 0], ["Mg", "2d", "1/3", "2/3", 0.3323], ["Rh", "1b", 0, 0, 0.5], ["Cu", "2d", "1/3", "2/3", 0.8219]], "relaxed_in": "r²SCAN", "starting_structure": "a calculated one from the Alexandria database"}, "ground_state": {"method": "r²SCAN", "program": "our DFT code", "energy_above_hull_meV_per_atom": 60, "magnetic_order": "none"}, "notes_on_the_results": {"notes": ["Within 1.5 eV of the Fermi level the density of states, per eV and atom and averaged over about 0.1 eV, is highest (1.25) at the lower end of that range. Within 1.5 eV of the Fermi level it is lowest (0.21) at the upper end of that range.", "The rest of the states lies in shells that aren't named, such as most elements' outer s, or in no orbital, as between the atoms. At the Fermi level it is so large that the named shells are a poor description. Most metals' empty p shells aren't projected on, so their neighbours' counts and shares take in part of that weight."]}, "run_times": {"this_property": ["Our DFT code, r²SCAN single point with density of states (6 atoms, 567 k-points, 3,468-point k-mesh for the density of states): 69 s on 4 vCPUs (Intel Xeon)."]}}